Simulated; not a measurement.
{"reaction": "TaCl4(NHtBu) → TaCl4 + NHtBu", "what": "Loss of NHtBu from (tert-butylamido)tetrachlorotantalum as a radical, in the gas", "ligands": {"NHtBu": "tert-butylamido"}, "about": "Each species is calculated as one uncharged molecule in vacuum, in its lowest form found, whatever its form in a real solid, liquid or vapour. Molecules are chosen to fill series, and some have never been made.", "series": ["Loss of X from TaCl4X as a radical, in the gas"], "method": {"program": "The DFT code, in Gaussian basis sets, with all electrons and scalar relativity (X2C).", "structures": "Shapes, conformers and spins were searched with the learned potential OrbMol-v2. The lowest few of each spin were then relaxed in PBE0-D3(BJ), which also gave the harmonic vibrations. That used x2c-TZVPPall on C and H, and the energies' basis on other atoms.", "energies": "Single points on those structures, each with a search for lower electronic states, in x2c-TZVPPall (quadruple zeta from K on) with added diffuse functions, and with no counterpoise correction. Open shells are unrestricted, and so is a singlet where that lowers it. Each species has the spin that is lowest in ωB97M-V, which is the main method. ωB97M(2) is a double hybrid. Its second-order term can fail badly for a partly filled d shell, above all in the first row.", "CCSD(T)": "On restricted Hartree–Fock orbitals, in x2c-TZVPPall, plus MP2's change on going to x2c-QZVPPall with added diffuse functions. Hf to Hg instead have cc-pwCVTZ-PP and cc-pwCVQZ-PP, with core potentials. The valence is correlated, with any shells just under it, and the rest is frozen. It isn't extrapolated to a complete basis.", "thermal_terms": "An ideal gas at 1 bar, of rigid rotors with PBE0-D3(BJ)'s unscaled harmonic vibrations. The entropy of modes under about 100 cm⁻¹ is damped by Grimme's formula. Only one conformer counts, so entropies and free energies of floppy molecules are rough. All the methods share these terms, and the spin–orbit shift.", "charges_and_bond_orders": "Intrinsic charges and spin populations come from the DFT code's own form of intrinsic atomic orbitals, and bond orders are Wiberg–Mayer indices in similar orbitals.", "spin_orbit_coupling": "Its shift is that of self-consistent two-component PBE0, in a triple-zeta basis with spin–orbit core potentials on heavy atoms. A light degenerate radical has its first-order lowering instead, and a free F, Cl or Br atom has its hydride's shift plus that lowering (an atom's from the DFT code's built-in PBE atom)."}, "check_against_measurements": "This reaction counts as unchecked, as the check had too few cases like it. On 30 measured transition metals' bond enthalpies (nearly all to F, Cl or methyl, and none of them to Zr or Hf), ωB97M-V is off by a mean of 18 kJ/mol (4.8%), and passes the marks that were set beforehand.", "check_of_the_search": "Of 139 random reactions that were searched again, with 2.5 times the effort and other random starts, 0 of 263 species and 2 of 32 saddles came out over 4 kJ/mol lower. The largest fall in a barrier was 41 kJ/mol (13%). The reaction enthalpies moved by a mean of 0.1 kJ/mol (0.04%). That leaves out 1 whose repeat hadn't ended.", "products_less_reactants": {"enthalpy_at_298_K_kJ_per_mol": {"ωB97M-V": 318.8, "PBE0-D3(BJ)": 318.7, "r²SCAN-D4": 314.7, "ωB97M(2)": 339.2, "CCSD(T)": 336.1}, "agreement": "The 5 values agree on its sign. They span 24 kJ/mol, or 8% of ωB97M-V's.", "its_parts_kJ_per_mol": {"ωB97M-V electronic energy": 332.3, "spin–orbit shift": -2.7, "PBE0-D3(BJ) zero-point energy": -11.5, "heating to 298 K": 0.8}, "PBE0-D3(BJ)_entropy_at_298_K_J_per_mol_K": 196, "ωB97M-V_Gibbs_energy_at_1_bar_kJ_per_mol": {"298 K": 260, "500 K": 219, "700 K": 179}, "D3(BJ)_dispersion's_part_of_PBE0's_value_kJ_per_mol": 23.7}, "the_broken_bond_in_PBE0-D3(BJ)": {"ligand": "NHtBu", "distances_Å": {"Ta–N": 1.917}, "bond_order": 1.22, "relaxed_force_constant_N_per_m": 378, "ligand's_intrinsic_charge_e": -0.09, "ligand's_Bader_charge_e": -0.35, "electronic_energy_to_part_the_unrelaxed_fragments_kJ_per_mol": 439, "their_relaxation_afterwards_kJ_per_mol": {"the rest": -92, "the ligand": -16}}, "ceilings_on_the_rate": {"method": "A rough ceiling, as no path was searched: the equilibrium constant, times the rate at which the two products would rejoin if every collision of hard spheres 5 Å across did so, and at most kT/h. A barrier to rejoining, a change of spin or the need to line up makes the real rate lower, perhaps by powers of ten. It's the forward rate alone, in the high-pressure limit, so a small molecule at a reactor's pressure can be far slower, and a surface far faster. The rates aren't checked against measurements, and an error of 10 kJ/mol changes one 8-fold at 300 °C. The methods share their entropies, whose error can be tenfold too, and isn't in the spread.", "200 °C": {"log10_of_the_rate_per_s": {"ωB97M-V": -15.1, "PBE0-D3(BJ)": -15.1, "r²SCAN-D4": -14.7, "ωB97M(2)": -17.4, "CCSD(T)": -17.0}, "spread_across_methods_in_powers_of_ten": 2.7, "in_ωB97M-V": {"set_by": "the products' parting", "ΔH_kJ_per_mol": 317, "log10_of_the_prefactor_of_exp(−ΔH/RT)_per_s": 19.9}}, "300 °C": {"log10_of_the_rate_per_s": {"ωB97M-V": -9.0, "PBE0-D3(BJ)": -9.0, "r²SCAN-D4": -8.6, "ωB97M(2)": -10.8, "CCSD(T)": -10.6}, "spread_across_methods_in_powers_of_ten": 2.2, "in_ωB97M-V": {"set_by": "the products' parting", "ΔH_kJ_per_mol": 316, "log10_of_the_prefactor_of_exp(−ΔH/RT)_per_s": 19.8}}, "400 °C": {"log10_of_the_rate_per_s": {"ωB97M-V": -4.7, "PBE0-D3(BJ)": -4.7, "r²SCAN-D4": -4.4, "ωB97M(2)": -6.3, "CCSD(T)": -6.0}, "spread_across_methods_in_powers_of_ten": 1.9, "in_ωB97M-V": {"set_by": "the products' parting", "ΔH_kJ_per_mol": 314, "log10_of_the_prefactor_of_exp(−ΔH/RT)_per_s": 19.7}}}, "species": [{"species": "TaCl4(NHtBu)", "name": "(tert-butylamido)tetrachlorotantalum", "formula": "C4H10Cl4NTa", "spin": "singlet", "starts_relaxed": {"by the learned potential": 32, "by DFT, until clearly higher": 1}, "in_PBE0-D3(BJ)": {"bonds_to_the_centre": [{"ligand": "Cl", "count": 2, "distances_Å": {"Ta–Cl": 2.302}, "bond_order": 0.94, "relaxed_force_constant_N_per_m": 221, "ligand's_intrinsic_charge_e": -0.32}, {"ligand": "Cl", "count": 1, "distances_Å": {"Ta–Cl": 2.316}, "bond_order": 0.95, "relaxed_force_constant_N_per_m": 217, "ligand's_intrinsic_charge_e": -0.31}, {"ligand": "Cl", "count": 1, "distances_Å": {"Ta–Cl": 2.336}, "bond_order": 0.9, "relaxed_force_constant_N_per_m": 199, "ligand's_intrinsic_charge_e": -0.35}, {"ligand": "NHtBu", "count": 1, "distances_Å": {"Ta–N": 1.917}, "bond_order": 1.22, "relaxed_force_constant_N_per_m": 378, "ligand's_intrinsic_charge_e": -0.09}], "angles_degrees": {"Cl–Ta–Cl": [89, 131, 176], "Cl–Ta–N": [90, 94, 114, 115]}, "centre's_charge_e": {"intrinsic": 1.39, "Bader": 2.64}, "dipole_moment_D": 4.09, "highest_filled_level_eV": -8.24, "orbital_gap_eV": 5.06, "zero_point_energy_kJ_per_mol": 376.0, "entropy_at_298_K_J_per_mol_K": 518, "strongest_harmonic_infrared_bands_[cm⁻¹,km/mol]": [[357, 162], [385, 84], [1015, 123], [1209, 62], [1222, 121]], "atoms_Å": "Ta 0.000 0.000 0.000; Cl -1.622 1.041 1.259; Cl 1.612 0.880 1.411; Cl 1.216 0.746 -1.806; Cl -1.665 -0.738 -1.463; C 2.706 -2.433 0.951; C 1.254 -2.643 1.359; C 1.038 -2.300 2.827; C 0.861 -4.095 1.110; N 0.364 -1.812 0.510; H 2.848 -2.678 -0.102; H 3.019 -1.402 1.111; H 3.353 -3.080 1.547; H 1.301 -1.264 3.034; H -0.005 -2.455 3.107; H 1.663 -2.941 3.451; H 1.482 -4.761 1.710; H -0.182 -4.270 1.386; H 0.998 -4.362 0.060; H -0.292 -2.408 0.016"}}, {"species": "TaCl4", "name": "tantalum tetrachloride", "formula": "Cl4Ta", "spin": "doublet", "⟨S²⟩_in_ωB97M-V": 0.752, "starts_relaxed": {"by the learned potential": 16, "by DFT, until clearly higher": 5}, "in_PBE0-D3(BJ)": {"bonds_to_the_centre": [{"ligand": "Cl", "count": 4, "distances_Å": {"Ta–Cl": 2.266}, "bond_order": 1.06, "relaxed_force_constant_N_per_m": 278, "ligand's_intrinsic_charge_e": -0.29}], "angles_degrees": {"Cl–Ta–Cl": [103, 124]}, "centre's_charge_e": {"intrinsic": 1.15, "Bader": 2.23}, "centre's_intrinsic_spin_population": 0.91, "dipole_moment_D": 0.0, "highest_filled_level_eV": -5.84, "orbital_gap_eV": 2.72, "zero_point_energy_kJ_per_mol": 12.6, "entropy_at_298_K_J_per_mol_K": 382, "strongest_harmonic_infrared_bands_[cm⁻¹,km/mol]": [[107, 7], [392, 58], [406, 204]], "atoms_Å": "Ta 0.000 0.000 0.000; Cl 0.661 -1.938 -0.971; Cl 1.082 1.975 -0.246; Cl 0.254 -0.437 2.209; Cl -1.998 0.399 -0.992"}}, {"species": "NHtBu", "name": "tert-butylaminyl radical", "formula": "C4H10N", "smiles": "CC(C)(C)[NH]", "spin": "doublet", "⟨S²⟩_in_ωB97M-V": 0.754}], "run_times": ["search over shapes, conformers and spins, with the learned potential OrbMol-v2, 3 runs (5 to 20 atoms): 44 to 132 s each on 4 vCPUs (AMD EPYC).", "PBE0-D3(BJ) relaxations and vibrations, in the DFT code (20 atoms): 334 s on 16 vCPUs (AMD EPYC).", "single points in four functionals, with PBE0's charges and bond orders, in the DFT code (20 atoms): 187 s on 16 vCPUs (AMD EPYC).", "PBE0-D3(BJ) relaxations and vibrations, in the DFT code, 2 runs (5 to 15 atoms): 48 to 1,761 s each on 4 vCPUs (AMD EPYC).", "single points in four functionals, with PBE0's charges and bond orders, in the DFT code, 2 runs (5 to 15 atoms): 65 to 140 s each on 4 vCPUs (AMD EPYC).", "PBE0 single points without and with spin–orbit coupling, in the DFT code (20 atoms): 55 s on 8 vCPUs (AMD EPYC).", "CCSD(T) in a triple-zeta basis, and MP2 in a quadruple-zeta one, in the DFT code (20 atoms): 31 s on one H200.", "PBE0 single points without and with spin–orbit coupling, in the DFT code, 2 runs (5 to 15 atoms): 47 to 109 s each on 4 vCPUs (AMD EPYC).", "CCSD(T) in a triple-zeta basis, and MP2 in a quadruple-zeta one, in the DFT code, 2 runs (5 to 15 atoms): 133 to 214 s each on 16 vCPUs (AMD EPYC).", "PBE0-D3(BJ) single points of the two unrelaxed fragments, in the DFT code (5 atoms): 18 s on 8 vCPUs (AMD EPYC)."]}